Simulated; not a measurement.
{"formula": "EuMnO3", "space_group": "Pnma", "property": "electric field gradients and quadrupole couplings", "method": {"name": "r²SCAN+U (U = 1.7 eV on Mn)", "program": "dft", "known_error": "In our tests on 74 crystals, none a known magnet or with a U, 83 quadrupole couplings lay typically 10% from the measured ones, but small ones can be far off, and in four salts with nearly degenerate d orbitals Fe's Mössbauer splittings were mostly 1.6 to 3 times too large."}, "notes": ["Spin–orbit coupling is left out, which can move the gradients at and beside Eu. In our tests it moved some heavy elements' by next to nothing, and Bi's in Bi₂Se₃ by over half.", "The gradients are those of the magnetic state, whose order, uneven filling of the orbitals or slight distortion can give a site a gradient or an asymmetry that the structure's symmetry forbids.", "The remaining notes are on the crystal's structure and ground state.", "r²SCAN can make the volume of a compound of divalent Eu 5% too small. It also binds trivalent Eu too weakly, by about 0.6 eV for each Eu atom beyond its usual error, in our test against measurement.", "r²SCAN+U can choose the wrong magnetic order, or give one to a crystal that really has none."], "caution": "Some of these results are doubtful; see the notes after them.", "structure": {"cell": {"a": 5.463, "b": 7.689, "c": 5.417}, "sites": [["Eu", "4c", 0.037, 0.25, 0.4944], ["Mn", "4a", 0, 0, 0], ["O", "4c", 0.4858, 0.25, 0.5696], ["O", "8d", 0.2091, 0.5359, 0.71]], "relaxed_in": "r²SCAN+U (U = 1.7 eV on Mn)", "starting_structure": "a measured one from the Crystallography Open Database"}, "values": {"sites": null}, "ground_state": {"method": "r²SCAN+U", "program": "dft", "energy_above_hull_meV_per_atom": 0, "magnetic_order": "ferromagnetic"}, "notes_on_the_results": {"notes": ["The gradients are for atoms at rest. Vzz is the tensor's principal value of largest size, in 10²¹ V/m², and η its asymmetry. C_Q is the size of eQVzz/h, for ⁵⁵Mn, which has spin 5/2 and Q = +330 mb (Stone, IAEA, INDC(NDS)-0833, 2021). A site's number counts its element's sites in the structure's order. None is given as a value, since a gradient at Mn didn't settle.", "The gradient at Mn didn't settle, since its Vzz of about −0.13 changes by 0.09 on a coarser mesh of k-points.", "Vzz at other sites: Eu −12.0, O1 +8.11, O2 +8.07. Vzz at Eu is unsure, since the f shell isn't half full, and this calculation can't be relied on for which of its orbitals are filled.", "At another element's site that isn't called unsure, a coarser mesh of k-points may change the gradient by up to a quarter, or by 0.04 × 10²¹ V/m² where it is small.", "The remaining notes are on the crystal's structure and ground state.", "Its cell's a ends 7% shorter than in the measured structure from which it began, which is beyond the usual error.", "Its Eu has a moment of about 6 μB, which marks it as trivalent, or nearly so. The real trivalent ion has no moment in its ground state, since its orbital moment, which is left out here, cancels its spin. r²SCAN+U also puts its one empty majority-spin 4f level at or just above the Fermi level, which closes any real gap or makes it far too narrow.", "The electrons with a U may settle in several states, and this is the lowest that a search found in this cell.", "r²SCAN puts europium's filled 4f states too high, which often closes a gap, and then makes its magnetic order unreliable. In that functional the crystal's electrons nearly fill whole bands, so the real one may well be a semiconductor."]}, "run_times": {"this_property": ["r²SCAN+U single point with electric field gradients, 2 runs (20 atoms, spin-polarised): 1.8 min (392 k-points) and 3.1 min (810 k-points) on 16 vCPUs (AMD EPYC)."]}}